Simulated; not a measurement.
{"formula": "TaSi2", "space_group": "P6_222", "property": "dilute substitutional solute", "of": {"solute": "Mn"}, "method": {"name": "r²SCAN supercell, relaxed in a fixed cell and corrected for its strain", "program": "dft", "known_error": "In pure non-magnetic metals, plain r²SCAN missed 22 measured heats of solution by 0.13 eV on average and up to 0.5, 32 changes of volume by 0.6 Å³ and up to 3.8, with transition metals' the worst, and 18 bindings with a vacancy by 0.07 eV and up to 0.2, and all three heats at saturation were 0.3 to 0.7 eV too high; no compound was checked."}, "notes": ["One atom of Mn took the place of one of Ta or Si in a supercell of 72 atoms that repeats every 9.6 Å, and the atoms were relaxed in the fixed cell. Each of two unlike sites was calculated.", "No site between the atoms was calculated. Each relaxation kept its starting symmetry, so a lower form with less would have been missed. Zero-point motion and the entropy of vibrations are left out.", "The values leave out spin–orbit coupling."], "values": {"replaces": "Ta", "heat_of_solution_from_its_element_eV": 0.21, "chemical_potential_of_the_replaced_atom_for_that_heat_from_its_element_eV": -1.38, "heat_of_solution_at_saturation_eV": 0.92, "change_of_volume_Å3_per_solute_atom": -4.7, "solute_moment_μB": 2.6}, "structure": {"cell": {"a": 4.78, "c": 6.555}, "sites": [["Ta", "3c", 0.5, 0, 0], ["Si", "6i", 0.1583, 0.3166, 0]], "relaxed_in": "r²SCAN", "starting_structure": "a calculated one from the Materials Project"}, "ground_state": {"method": "r²SCAN", "program": "dft", "energy_above_hull_meV_per_atom": 0, "magnetic_order": "none"}, "notes_on_the_results": {"notes": ["Its heat of solution on Ta is 0.21 eV, counted from antiferromagnetic δ-Mn (space group Im-3m, lower in r²SCAN than its usual form). That is for the growth of the host that favours the solute most, with a chemical potential, counted from the element at 0 K, of −1.38 eV for Ta, in equilibrium with elemental Si. It would be 0.69 eV on Si, in the growth that favours each. So those differences aren't site preferences. In a growth in which the host is poorest in Ta, the Mn prefers the site of Ta to that of Si by 0.70 eV. In a growth in which the host is poorest in Si, the Mn prefers the site of Ta to that of Si by 0.03 eV. At saturation the heat on Ta is 0.92 eV, with chemical potentials, counted from the elements at 0 K, of −0.71 eV for Mn and −1.38 eV for Ta, in equilibrium with elemental Si and solid Mn₄Si₇ from our own calculations. That heat depends on how stable solid Mn₄Si₇ really is, for which only a predicted structure was used. The higher that is, the less dissolves.", "Relaxing moves the nearest atoms: 10 Si by 0.03 Å inwards on average. By the cell's stress and the host's bulk modulus, each atom of Mn would shrink the crystal by 4.7 Å³, or 32% of a mean atom's volume. The Mn has a moment of 2.64 μB. A real solute's may fluctuate or be screened, which this calculation can't show, and its size and heat depend on it. The cell has a net moment of 2.33 μB, along the solute's."]}, "run_times": {"this_property": ["Choice of a supercell: 3 s on 16 vCPUs (AMD EPYC).", "r²SCAN single point, 3 runs (9 atoms, 1,440 k-points): 17 to 19 s each on 4 vCPUs (AMD EPYC), summing to 53 s.", "r²SCAN single point, 4 runs (72 atoms, spin-polarised): from 68 s (18 k-points) to 8.7 min (180 k-points) on 16 vCPUs (AMD EPYC), summing to 16 min.", "r²SCAN relaxation in a fixed cell, 6 runs (72 atoms, 18 k-points): from 41 s (4 steps) to 1.8 min (spin-polarised, 5 steps) on 16 vCPUs (AMD EPYC), summing to 7.2 min.", "Together these used 6.4 vCPU-hours.", "Its runs, timed or not, include those on the perfect crystal, but not any shared ones behind its elements' energies and its competing phases."]}}